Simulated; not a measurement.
{"film": "amorphous In–Ga oxide (In:Ga = 1:1)", "defect": "one added H", "method": "Plane-wave PAW DFT in VASP 6.6.1, with the potentials In_d, Ga_d_GW, Zn, O and H, at 450 eV, in a periodic amorphous cell of about 72 metal atoms, made self-consistent at the one k-point (¼, ¼, ¼). Each run begins with a rough one in PBEsol, which in a charged cell gives a BRMIX warning, as it starts from neutral atoms. Every run is a single point at a structure that r²SCAN relaxed in our DFT code, in a cell that a learned potential had quenched. A defect's structure is a minimum from a search about one site. It needn't be the lowest there, nor its charge the stable one. The cell has one defect for about 100 O, and a uniform background cancels any charge. Its O are matched to the perfect film's by the least movement, which also names any vacant site, and a distance from the defect is from the nearest of that site and its H. r²SCAN and LAK are meta-GGAs, and HSE06 is a screened hybrid. A shift is a core electron's binding energy, as XPS sees it, less its element's mean in the perfect cell. An initial-state shift has no hole, and is that of the depth of r²SCAN's 1s level, for the metals too. A shift with the hole comes from the cost in total energy of taking an electron from one atom's O 1s, In 3d, Ga 2p or Zn 2p shell and out of the cell, while the valence electrons relax, without spin, and the atoms and the other core electrons are held. That cost less the 1s level's depth is set against its mean over eight O, or two atoms of that metal, drawn at random from the perfect cell, and the difference is added to the initial-state shift. A defect's cell is aligned with the perfect one on the levels of the half of the atoms that lie furthest from the defect. The atoms described are any hydroxyl's O, the nearest metal to any H on metal and, where electrons are trapped, the nearby metal or pair of metals whose spheres gain most s electrons in r²SCAN. Beside an H, those must also match the metals that hold the electrons in our DFT code. If that leaves no O or no metal, the most changed one is added, which is that within 4 Å whose 1s level the defect moves most, up or down. In, Ga and Zn count as bonded to O within 2.65, 2.35 and 2.5 Å, and to H within 2.45, 2.2 and 2.25, and H to O within 1.3.", "film's_making": "The film is modelled by 8 cubic, periodic and stoichiometric cells of 180 atoms, with no surface and no hydrogen of their own. A learned potential cooled each from a melt, at 10 K/ps from 1,900 to 700 K, at no pressure. r²SCAN relaxed the cells to zero pressure, though a cube keeps a shear stress of about 1 GPa, and aged them: it put a vacancy (neutral, and +2) or a proton at each O, or a hydride beside each metal atom, relaxed, undid that and relaxed again, and kept any form that was over 0.04 eV lower with no O–O or metal–metal bond. A wider search can still find lower ones. A sputtered or ALD film isn't made so, and its structure may differ.", "known_errors": "An initial-state shift can have the wrong sign beside a defect: in our first 450 or so defects, r²SCAN's hole added 0.4 to 1.0 eV at a hydroxyl, and took 0.3 to 1.0 eV from a metal with trapped electrons, 0.2 ± 0.1 from a hydride's metal and 0.1 ± 0.2 from an O beside a vacancy. Beside a charged defect that was alone, with no free carriers, the shifts would be roughly 0.2 eV higher for each positive charge and lower for each negative one, which can be 100% of them, and that isn't added. The few drawn atoms leave the zero of the shifts with a hole unsure by about 0.04 eV, or 8% of a shift of 0.5 eV. In five defects' cells, a cutoff of 600 eV or four k-points moved r²SCAN's shifts by at most 0.01 eV, or 2% of their mean size. Between gases, such shifts were within about 5% of those of PySCF with all electrons, though each metal had only two or three gases. No larger cell was tried, and no second code has repeated a film.", "lab_check": "Against hydroxyls' measured O 1s shifts in eight crystalline hydroxides and oxyhydroxides, r²SCAN's were 14% (0.16 eV) off on average, mostly too small, which passes our bar of 25%. LAK's and HSE06's were 12% off. In amorphous InGaZnO₄, ZnGa₂O₄ and ZnAl₂O₄, seven separations of O 1s from a metal's line, less the same in that metal's own oxide, were 92% (0.23 eV) off in r²SCAN, which misses that bar, though the sources themselves scatter by 0.1 to 0.3 eV. The shifts of metal–metal bonds in GaSe and InSe had the right sign and were 33% too small, but are too few for a test. No shift at a vacancy or a hydride was checked.", "series": "XPS shifts: added H atoms in amorphous In–Ga oxide (In:Ga = 1:1)", "cell": {"name": "cell 1, site 140", "atoms_with_no_defect": "In36 Ga36 O108", "side_Å": 13.14, "film's_density_g/cm³": 6.02}, "charge": "−1", "hydrogen_is": "H on metal", "atoms_within_4_Å_of_the_defect_or_described_below,_by_their_numbers_in_this_cell,_xyz_in_Å": "H 180: 0.00 0.00 0.00; Ga 65: -1.44 0.45 -0.67; Ga 54: -0.10 -2.20 -0.25; O 140: 1.62 -1.55 0.17; In 24: 2.26 0.43 -0.08; O 175: -1.67 -1.40 -0.91; O 118: 1.16 2.16 -0.50; O 135: -1.63 1.79 0.70; O 161: -0.61 0.92 -2.40; O 169: -0.99 -0.51 2.51; O 133: 1.68 0.95 1.96; In 28: 0.20 2.49 1.39; Ga 52: 0.85 -0.43 2.90; In 22: 0.64 -1.05 -2.94; O 177: 2.32 -0.09 -2.22; Ga 61: 0.19 2.72 -2.00; O 113: -0.48 -3.22 1.20; O 123: 0.26 -2.87 -1.96; O 158: -3.26 0.76 -1.04; In 0: -2.42 1.13 2.54; O 125: 1.69 -2.04 2.79", "about_this_form": ["This form came from a search for H on metal, which usually isn't the lowest at this charge: in r²SCAN a hydroxyl beside a metal–metal bond is often lower.", "The film doesn't go back once this defect is undone, so its changes include a lasting rearrangement."], "atoms": [{"line": "O 1s of atom 175", "is": "the most changed O within 4 Å", "neighbours_(and_how_many_O_each_metal_has)": "Ga at 1.88 Å (4 O), Ga at 1.89 Å (4 O), In at 2.08 Å (5 O)", "from_the_defect_Å": 2.37, "in_the_perfect_film": "Ga at 1.82 Å (5 O), Ga at 1.85 Å (4 O), In at 2.27 Å (6 O), In at 2.45 Å (6 O)", "moved_from_there_Å": 0.98, "initial-state_shift_in_r²SCAN_eV": -0.29, "of_which_the_change_from_the_perfect_film_eV": -0.43, "shift_with_the_hole_eV": {"r²SCAN": -0.28, "LAK": -0.3, "HSE06": -0.3}}, {"line": "Ga 2p of atom 65", "is": "the nearest metal to an H on metal", "neighbours": "O at 1.89, 1.89, 1.93 and 1.97 Å; H at 1.65 Å; nearest metal Ga at 3.00 Å", "from_the_defect_Å": 1.65, "in_the_perfect_film": "O at 1.82, 1.84, 1.92, 1.94 and 2.15 Å; nearest metal Ga at 2.97 Å", "moved_from_there_Å": 0.21, "initial-state_shift_in_r²SCAN_eV": -0.41, "of_which_the_change_from_the_perfect_film_eV": -0.33, "shift_with_the_hole_eV": {"r²SCAN": -0.63, "LAK": -0.63, "HSE06": -0.66}}], "other_atoms_within_4_Å": {"columns": "the atom (and its neighbours), its distance from the defect in Å, its initial-state shift in r²SCAN, and the change in that from the perfect film, in eV", "rows": ["Ga 54 (4 O) 2.21 -0.13 0.05", "O 140 (InGa2) 2.25 -0.23 -0.16", "In 24 (6 O and 1 H, was 6 O) 2.30 -0.21 -0.12", "O 118 (In3Ga, was In2Ga2) 2.51 -0.27 -0.40", "O 135 (In2Ga) 2.52 -0.30 -0.31", "O 161 (InGa3) 2.64 -0.14 -0.14", "O 169 (InGa2) 2.75 -0.01 -0.09", "O 133 (In3Ga) 2.75 0.32 -0.08", "In 28 (6 O) 2.86 -0.32 -0.41", "Ga 52 (4 O) 3.05 -0.12 -0.01", "In 22 (6 O) 3.19 -0.02 0.07", "O 177 (In4) 3.21 0.28 -0.07", "Ga 61 (5 O) 3.39 -0.34 -0.16", "O 113 (InGa2) 3.46 -0.12 -0.29", "O 123 (In2Ga) 3.49 -0.21 0.20", "O 158 (InGa2, was In2Ga2) 3.51 -0.22 -0.15", "In 0 (6 O) 3.68 -0.01 -0.12", "O 125 (Ga3) 3.85 -0.31 -0.07"]}, "initial-state_shifts_in_r²SCAN_of_the_cell's_108_O": {"mean_change_from_the_perfect_film_of_the_12_within_4_Å_eV": -0.16, "greatest_eV": {"here": 0.82, "at_the_same_sites_in_the_perfect_film": 0.97}, "number_over_+0.8_eV": {"here": 1, "at_the_same_sites_in_the_perfect_film": 2}}, "rough_addition_to_the_shifts_beside_the_defect_if_it_were_alone,_with_no_background_or_free_carriers,_as_a_point_charge_in_the_film's_calculated_static_permittivity_eV": -0.2, "mean_seconds_for_one_hole_on_16_vCPUs,_with_the_last_two_starting_from_r²SCAN's_orbitals": {"the start in PBEsol": 276, "r²SCAN": 406, "LAK": 536, "HSE06": 2844}, "run_times": ["r²SCAN ground state, with core levels and field gradients, in VASP, 2 runs (180 to 181 atoms): 774 to 832 s each on 16 vCPUs (AMD EPYC).", "single points with a core hole in r²SCAN, then LAK, then HSE06, in VASP, 2 runs (181 atoms): 3,912 to 4,214 s each on 16 vCPUs (Intel Xeon).", "LAK ground state, with core levels and field gradients, in VASP (181 atoms): 1,007 s on 16 vCPUs (AMD EPYC).", "HSE06 ground state, with core levels and field gradients, in VASP (181 atoms): 2,143 s on 16 vCPUs (AMD EPYC)."]}